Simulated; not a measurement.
{"formula": "CaSnRuO6", "space_group": "P-31c", "property": "orbital make-up of the electronic states", "method": {"name": "r²SCAN, with Löwdin's projections of the states", "program": "our DFT code", "known_error": "In our tests on 61 crystals, our DFT code and VASP agreed within 0.05 eV on a centre and 1 point on a share nine times in ten, but another choice of orbitals often changes a share by 10 to 60% of itself, and typically moves a centre by 0.1 eV, or by 0.3 for an early metal's d and 0.7 for a metal's p."}, "notes": ["Our DFT code projects the states on free atoms' orbitals, made orthogonal by Löwdin's method, and our own script averages over energy, so counts and shares are approximate.", "A shell's centre is the mean energy of the middle 80% of its filled states, over all its element's atoms, and its marks are the means around their 10% and 90% points. Its count includes its share of the bonds, so a formally empty shell has one too.", "What a shell has below the lowest energy that is counted, as in the 2s bands of N, O and F, is left out, so its count can be short.", "Energies are from the Fermi level, and states are counted down to −12 eV, or −17 for Sn 5s. A shell may have gaps between its marks, so its centre is a mean and needn't be a level. Weight in a distant band can pull a mark far out, and the centre too.", "Densities of states are of both spins, and are converged to about 5%, except beside narrow peaks and in dips. Those at the Fermi level are averaged over about 0.1 eV, so beside a steep edge they take in its tail.", "The rest of the states lies in shells that aren't named, such as most elements' outer s, or in no orbital, as between the atoms. Most metals' empty p shells aren't projected on, so their neighbours' counts and shares take in part of that weight.", "The empty d shell of Ca is projected on for the shares, and not for the counts.", "The d shell of Ca is wide enough to take in part of the neighbours' states, so its weight at the Fermi level can be too high.", "These states are calculated without spin–orbit coupling, which would split Sn 5p.", "The remaining notes are on the crystal's structure and ground state.", "Without a U, r²SCAN can turn an insulating oxide or halide with moments into a metal.", "The magnetic orders were compared without spin–orbit coupling, which is strong on Ru, and can change which is lowest.", "r²SCAN can give a metal moments that are too large, or that the real one lacks, and can choose the wrong order."], "caution": "The crystal's structure or ground state is in some doubt; see the notes after the results.", "values": {"filled_shells": {"Sn 5s": {"electrons_per_atom": 0.6, "centre_eV": -6.32, "lower_mark_eV": -7.2, "upper_mark_eV": -3.2}, "Sn 5p": {"electrons_per_atom": 0.8, "centre_eV": -4.25, "lower_mark_eV": -6.1, "upper_mark_eV": -1.8}, "Ru 4d": {"electrons_per_atom": 5.4, "centre_eV": -4.64, "lower_mark_eV": -6.3, "upper_mark_eV": -0.7}, "O 2p": {"electrons_per_atom": 4.9, "centre_eV": -2.77, "lower_mark_eV": -5.7, "upper_mark_eV": -1.0}}, "states_at_the_fermi_level_per_eV_per_atom": 0.45, "mean_states_per_eV_per_atom_in_ranges_from_the_fermi_level": {"−1.5 to 0 eV": 0.61, "−0.3 to 0 eV": 0.4, "0 to 0.3 eV": 0.36, "0 to 1.5 eV": 0.28}, "shares_at_the_fermi_level_percent": {"O 2p": 60, "Ru 4d": 35, "Ca 3d": 1, "Sn 5p": 1, "the rest": 2}, "states_at_the_fermi_level_per_eV_per_atom_of_its_element": {"Ca 3d": 0.038, "Sn 5s": 0.017, "Sn 5p": 0.037, "Ru 4d": 1.44, "O 2p": 0.41}}, "structure": {"cell": {"a": 5.274, "c": 9.799}, "sites": [["Ca", "2b", 0, 0, 0], ["Sn", "2c", "1/3", "2/3", 0.25], ["Ru", "2d", "2/3", "1/3", 0.25], ["O", "12i", 0.0206, 0.3776, 0.6405]], "relaxed_in": "r²SCAN", "starting_structure": "a calculated one from the Alexandria database"}, "ground_state": {"method": "r²SCAN", "program": "our DFT code", "energy_above_hull_meV_per_atom": 107, "magnetic_order": "ferromagnetic"}, "notes_on_the_results": {"notes": ["Within 1.5 eV of the Fermi level the density of states, per eV and atom and averaged over about 0.1 eV, is highest (1.22) at −1.15 eV. It stays above half of that from −2.48 to −0.88 eV, which reaches beyond those 1.5 eV. Within 1.5 eV of the Fermi level it is lowest (0.013) at +0.45 eV.", "The remaining notes are on the crystal's structure and ground state.", "The Ru ions lie on a symmetry axis and, by a rough count from the net moment, may have their d level partly filled. Uniform strains that split it led to no clearly lower state, but no run started from a Jahn–Teller distortion that alternates from ion to ion. So r²SCAN could have missed a gap that needs such a distortion, or an order of the orbitals or charges."]}, "run_times": {"this_property": ["Our DFT code, r²SCAN single point with density of states, 2 runs (18 atoms, 256 k-points, 1,575-point k-mesh for the density of states, spin-polarised): 49 to 59 s each on 16 vCPUs (AMD EPYC).", "Of these, the runs added for the analysis of the shells (methods run: r²SCAN) used 13 vCPU-minutes.", "Of these, the runs added for the analysis of the Fermi level (methods run: r²SCAN) used 16 vCPU-minutes.", "A calculation may also rest on runs that weren't added for it."]}}